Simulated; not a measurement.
{"formula": "TeO2", "space_group": "Ima2", "property": "large polarons", "method": {"name": "r²SCAN, by Fröhlich's model and Feynman's solution of it, from the band masses, the Born charges and the vibrations at Γ", "program": "dft", "known_error": "In our tests on six simple semiconductors and halides, the electrons' coupling lay within 20% of the value that follows from measurements in five (listed by Devreese, arXiv:cond-mat/0004497) and was half of it in CuCl (whose measured phonon we took from memory), and holes, edges of d or f bands and compounds of Pb, Bi or Po weren't tested."}, "notes": ["Spin–orbit coupling is left out. Where an edge is made of the levels of Te, other than s levels, it can change that carrier's mass severalfold, and the other values change with the mass.", "Masses are in electron masses, at the polar phonons' energy from each band edge, and α is the Fröhlich coupling. The model leaves out short-range forces, which can trap a carrier whatever its α.", "Here k is in the reciprocal vectors of the cell that is given.", "The remaining notes are on the crystal's structure and ground state.", "The gap in r²SCAN is typically 20 to 30% too narrow, by our tests.", "With spin–orbit coupling a gap in r²SCAN is usually too narrow, so it needn't be nearer the real one than the gap without."], "values": {"electron_frohlich_coupling": null, "electron_polaron_binding_meV": null, "electron_polaron_mass_m_e": null, "hole_frohlich_coupling": 3.86, "hole_polaron_binding_meV": 252, "hole_polaron_mass_m_e": 7.0, "mean_longitudinal_polar_phonon_meV": 62}, "structure": {"cell": {"a": 6.885, "b": 13.096, "c": 4.502}, "sites": [["Te", "4b", 0.25, 0.127, 0], ["Te", "4b", 0.25, 0.6437, 0.2071], ["O", "4b", 0.25, 0.5146, 0.517], ["O", "4b", 0.25, 0.7048, 0.5908], ["O", "8c", 0.0556, 0.148, 0.7104]], "relaxed_in": "r²SCAN", "starting_structure": "a calculated one from the Alexandria database"}, "ground_state": {"method": "r²SCAN", "program": "dft", "energy_above_hull_meV_per_atom": 35, "magnetic_order": "none"}, "notes_on_the_results": {"notes": ["ε∞ is 4.47 and ε₀ is 16.3, and 1/ε∞ − 1/ε₀, as a mean over directions, is 0.157. The longitudinal polar modes that screen most lie between 33 and 99 meV. One mean stands for them only roughly.", "Electrons, at a point near k = (0.5, 0.44, 0.43): the conductivity mass is 0.63, and α uses ⟨√m⟩² = 0.87. Summed over the polar modes, α is 2.23, and with a mean phonon of 61 meV the length √(ħ/2mω) is 8.5 Å. The polaron is bound by 141 meV, and its mass is 1.2. With the band's anisotropy, the coupling adds to the polaron's mass, to first order, as α = 3.33 would in a round band. By direction and band, the masses run from about 0.26 to 16 or more, so one mass stands for them only roughly. The band is no ellipsoid, and by a rough estimate its warping could change the polaron's mass by a tenth to a fifth. None of these numbers for the electrons counts as a value, since in some directions their band turns back short of the energy at which its mass is fitted, so that the fitted masses jump from one direction to the next.", "Holes, at a point near k = (0.33, 0.92, 0.43): the conductivity mass is 2.2, and α uses ⟨√m⟩² = 2.6. Summed over the polar modes, α is 3.86, and with a mean phonon of 62 meV the length √(ħ/2mω) is 4.9 Å. The polaron is bound by 252 meV, and its mass is 7.0. With the band's anisotropy, the coupling adds to the polaron's mass, to first order, as α = 4.98 would in a round band. By direction and band, the masses run from about 0.91 to 8.9 or more, so one mass stands for them only roughly. So heavy a carrier, with so short a length, may really be a small polaron, which this model doesn't describe.", "Each band within 0.12 eV of an edge is calculated out to 0.4 Å⁻¹ from it, and interpolated smoothly between the calculated directions. The conductivity mass is from the carriers' mean squared speed in those bands, by Boltzmann's weights. Their kT is set to two fifths of the phonons' energy, so that a parabolic band's current would be carried at that energy.", "For the coupling and the range of masses, a band is taken as a parabola in each direction, which understates α and the polaron's mass where it flattens further out. Where it doesn't reach the phonons' energy, the parabola is fitted where it comes nearest to that, and is rough. In the coupling, a split-off band counts by its Boltzmann factor at 300 K, or is left out if it's over 0.04 eV away and flat in some direction. A polaron's mass is the conductivity mass times the factor that Feynman's whole solution gives for the ellipsoid that best fits its band.", "The remaining notes are on the crystal's structure and ground state.", "The crystal lies 35 meV per atom above another structure of this formula, a measured one (COD 1520934) in space group P2_12_12_1.", "Another structure of this formula, a measured one (COD 1530871) in space group P4_32_12, lies 34 meV per atom below the crystal."]}, "run_times": {"this_property": ["r²SCAN DFPT Γ-point phonons, permittivity and Born charges with their ground state (12 atoms, 48 k-points, 324-point k-mesh for the density and further k-points of its own for the field's response): 49 s on 16 vCPUs (AMD EPYC).", "r²SCAN single point with band energies, 2 runs (12 atoms, 48 k-points, bands at 393 k-points): 27 to 34 s each on 16 vCPUs (AMD EPYC).", "r²SCAN single point with band energies, 5 runs (12 atoms, 48 k-points): from 8 s (bands at 1 k-point) to 11 s (bands at 11 k-points) on 4 vCPUs (AMD EPYC), summing to 47 s.", "Together these used 32 vCPU-minutes."]}}